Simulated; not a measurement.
{"material": "MgCu₂ on AlGaN₂(000-1)", "family": "contacts to nitride semiconductors", "design": {"semiconductor": "AlGaN2", "face": "(000-1)", "contact": "MgCu2"}, "name": "MgCu₂ on AlGaN₂(000-1)", "semiconductor": "AlGaN2", "semiconductor_face": "(000-1)", "contact": "MgCu2", "contact_structure": "relaxed from COD 1524810", "contact_space_group": "Fd-3m", "spin": "none, so any magnetic order is left out", "terminating_element": null, "segregated_element": null, "method": "Periodic cells of alternating semiconductor and contact, each with two interfaces and its own orientation of the contact, which takes the strain. The learned potential PET-MAD chose each cell's endings and arrangement. Our DFT code then relaxed all but the semiconductor's middle in r²SCAN (PAW, 480 eV). A barrier joins r²SCAN's Fermi level to the bulk's HSE06 band edges through the electrostatic potential in that middle, with spin–orbit coupling in the valence edge. It is the named face's, and the interface energy is the mean of that face's and the opposite one's. The interface energy is against the bulk semiconductor and the strained contact, whose strain energy is the learned potential's, at the chemical potentials given, which are in the middle of any range that is left free, and against the pure element for any added atoms. That with no reservoir has each cell at the potentials that favour it least, of those that the two crystals allow with the difference between the two mixed elements held as given. A relaxation has settled once its forces are under 0.12 eV/Å and the next step promises under 0.03 eV, or once they are under 0.35 eV/Å and two steps have gained under 0.03 eV.", "check_against_measurements": {"summary": "This method failed its comparison with measurements on such contacts. Against published electron barriers of 13 contacts on GaN and AlN, it was 1.16 eV off (root mean square), though studies of n-type and p-type layers differ by more than that among themselves. Within one study, the difference between two contacts was 1.00 eV off, which is worse than the 0.42 eV of predicting none. AlGaN₂, BN, most compounds and interface energies are unchecked. That comparison came before the search was made to favour stoichiometric faces, and a rerun of most of its cases was still worse than predicting none. The calculated gaps of GaN and AlN are 3.15 and 5.61 eV, against a measured 3.43 (Liu et al., MRS Proceedings) and 6.02 (Physical Review B 82, 075208, 2010). So these values are this method's, and aren't known to be a real contact's.", "properties": {}}, "notes": ["across this face the ordered alloy is a stack of pure planes, and each face is tried with only three of its four endings, so which parent compound's layer the contact meets, and a surplus of up to a plane, needn't be a preference", "on this polar face the barrier is rough, as the potential's slope in the semiconductor's middle is followed in a straight line to the face", "every interface is clean and at 0 K; the search lets the outer 3 to 4 Å of each crystal mix, which for a reactive metal can take up most or all of the contact, as that may be only 11 Å thick", "the search is short and can miss the lowest arrangement, and the barriers have no image lowering or band bending", "the k-mesh is shifted to leave out the zone's centre, so states at a band's very edge aren't sampled; a negative barrier means that the Fermi level lies in the band, and its size is rough", "VASP supplied the band edges' small steps from the k-mesh to the true extrema, and the spin–orbit shift", "the two mixed elements' chemical potentials differ as the energies of formation of AlN and GaN do, or as nearly as the contact allows", "in choosing the cells, any more or less N than a stoichiometric face has was priced at whichever end of the semiconductor's range of chemical potentials favours it least", "AlGaN₂ is an ordered crystal, which stands for the alloy with equal parts", "the search could add or remove outer atoms, so the element that meets the contact needn't be the one that usually ends this face"], "electron_barrier_eV": 2.19, "hole_barrier_eV": 1.99, "hse06_band_gap_eV": 4.18, "interface_energy_J_per_m2": 1.4, "interface_energy_with_no_reservoir_J_per_m2": 1.73, "values_are": "means over the cells", "cells_without_a_result": 0, "barrier_standard_error_eV": 0.72, "barrier_standard_error_is": "from these cells' scatter", "chemical_potentials_against_the_elements_eV": {"Al": -2.6, "Ga": -0.65, "N": -0.65, "Mg": -0.19, "Cu": -0.1}, "cells": [{"contact_face": "(111)", "contact_strains_percent": [-2.3, -2.3], "area_angstrom2": 60.0, "formula": "Al28Cu38Ga28Mg23N58", "electron_barrier_eV": 1.48, "hole_barrier_eV": 2.71, "interface_energy_J_per_m2": 1.3, "rough_electron_barrier_at_the_opposite_face_eV": 2.05, "k_mesh": [4, 4, 1], "largest_force_eV_per_angstrom": 0.099, "relaxation_settled": true, "thickest_mixed_layer_angstrom": 0.0, "contact_atoms": 61, "contact_atoms_over_3.6_angstrom_from_the_semiconductors": 41, "structure_from_the_learned_potential": {"lattice_angstrom": [[6.291, 5.448, 0.0], [-7.864, 2.724, 0.0], [-2.34, -2.642, 35.165]], "species": ["Cu", "Cu", "Cu", "Cu", "Cu", "Cu", "Cu", "Cu", "Cu", "Mg", "Mg", "Mg", "Cu", "Cu", "Cu", "Mg", "Mg", "Mg", "N", "N", "N", "Ga", "N", "Ga", "N", "Ga", "Ga", "Ga", "N", "N", "N", "N", "Ga", "Ga", "Al", "Al", "Al", "Al", "Al", "Al", "Al", "N", "N", "N", "N", "N", "N", "N", "Ga", "Ga", "Ga", "Ga", "Ga", "Ga", "Ga", "N", "N", "N", "N", "N", "N", "N", "Al", "Al", "Al", "Al", "Al", "Al", "Al", "N", "N", "N", "N", "N", "N", "N", "Ga", "Ga", "Ga", "Ga", "Ga", "Ga", "Ga", "N", "N", "N", "N", "N", "N", "N", "Al", "Al", "Al", "Al", "Al", "Al", "Al", "N", "N", "N", "N", "N", "N", "N", "Ga", "Ga", "Ga", "Ga", "Ga", "Ga", "Ga", "N", "N", "N", "N", "N", "N", "N", "Al", "Al", "Al", "Al", "Al", "Al", "Al", "N", "N", "N", "N", "N", "N", "N", "Mg", "Mg", "Cu", "Mg", "Cu", "Mg", "Mg", "Cu", "Cu", "Cu", "Cu", "Cu", "Cu", "Cu", "Cu", "Cu", "Mg", "Mg", "Mg", "Cu", "Cu", "Cu", "Mg", "Mg", "Mg", "Cu", "Cu", "Cu", "Cu", "Cu", "Cu", "Cu", "Cu", "Cu", "Mg", "Mg", "Mg", "Cu", "Cu", "Cu", "Mg", "Mg", "Mg"], "cartesian_positions_angstrom": [[-0.168, 4.539, -12.76], [4.531, 5.401, -12.763], [-4.978, 3.614, -12.605], [0.552, 0.43, -12.651], [2.176, 4.982, -12.715], [1.354, 2.72, -12.7], [-1.773, 6.322, -12.654], [-2.616, 4.072, -12.708], [-3.401, 1.816, -12.687], [3.676, 3.068, -11.15], [0.582, 6.884, -11.073], [-1.268, 2.348, -11.194], [1.452, 4.269, -10.521], [5.888, 4.617, -10.423], [-3.767, 3.238, -10.509], [3.282, 5.894, -10.326], [-1.489, 4.878, -10.357], [0.936, 1.634, -10.113], [-1.102, 0.845, -9.818], [-0.126, 3.469, -9.874], [3.167, 5.454, -7.352], [-0.061, 3.635, -7.967], [1.562, 2.74, -7.304], [-1.498, 0.949, -7.94], [-3.171, 5.453, -7.354], [3.125, 3.639, -8.094], [-3.173, 3.615, -8.105], [1.562, 6.344, -8.004], [-4.662, 2.674, -7.222], [-1.614, 2.742, -7.267], [-0.008, -0.025, -7.188], [-0.017, 5.462, -7.32], [-6.254, 3.59, -7.421], [-1.593, 6.406, -8.042], [-4.662, 2.692, -5.322], [-3.151, 5.442, -5.431], [-1.581, 2.736, -5.387], [-0.009, 5.455, -5.405], [-0.035, -0.028, -5.306], [1.577, 2.772, -5.358], [3.151, 5.445, -5.419], [-6.281, 3.635, -4.86], [3.156, 3.639, -4.831], [-3.138, 3.644, -4.8], [-1.582, 6.336, -4.808], [-1.588, 0.915, -4.81], [-0.002, 3.639, -4.822], [1.576, 6.333, -4.817], [-6.291, 3.632, -2.846], [3.145, 3.632, -2.846], [-3.145, 3.632, -2.846], [-1.573, 6.356, -2.846], [-1.573, 0.908, -2.846], [0.0, 3.632, -2.846], [1.573, 6.356, -2.846], [-4.718, 2.724, -2.178], [-3.145, 5.448, -2.178], [-1.573, 2.724, -2.178], [0.0, 5.448, -2.178], [0.0, 0.0, -2.178], [1.573, 2.724, -2.178], [3.145, 5.448, -2.178], [-4.718, 2.724, -0.286], [-3.145, 5.448, -0.286], [-1.573, 2.724, -0.286], [0.0, 5.448, -0.286], [0.0, 0.0, -0.286], [1.573, 2.724, -0.286], [3.145, 5.448, -0.286], [-6.291, 3.632, 0.286], [3.145, 3.632, 0.286], [-3.145, 3.632, 0.286], [-1.573, 6.356, 0.286], [-1.573, 0.908, 0.286], [0.0, 3.632, 0.286], [1.573, 6.356, 0.286], [-6.291, 3.632, 2.252], [3.145, 3.632, 2.252], [-3.145, 3.632, 2.252], [-1.573, 6.356, 2.252], [-1.573, 0.908, 2.252], [0.0, 3.632, 2.252], [1.573, 6.356, 2.252], [-4.718, 2.724, 2.919], [-3.145, 5.448, 2.919], [-1.573, 2.724, 2.919], [0.0, 5.448, 2.919], [0.0, 0.0, 2.919], [1.573, 2.724, 2.919], [3.145, 5.448, 2.919], [-4.718, 2.725, 4.809], [-3.145, 5.447, 4.805], [-1.572, 2.725, 4.809], [0.002, 5.451, 4.803], [0.002, -0.001, 4.81], [1.574, 2.723, 4.811], [3.147, 5.449, 4.806], [-6.29, 3.63, 5.394], [3.148, 3.633, 5.392], [-3.146, 3.634, 5.393], [-1.574, 6.35, 5.392], [-1.573, 0.907, 5.391], [0.0, 3.639, 5.386], [1.573, 6.354, 5.394], [0.001, 3.657, 7.333], [-1.583, 6.346, 7.344], [-1.568, 0.9, 7.344], [3.146, 3.638, 7.345], [1.579, 6.356, 7.348], [-3.145, 3.636, 7.346], [-6.292, 3.624, 7.353], [-1.559, 2.731, 7.998], [1.56, 2.736, 7.991], [-1.574, 8.149, 8.012], [-4.705, 2.718, 8.025], [3.145, 5.448, 8.039], [-3.158, 5.445, 8.049], [-0.001, 5.469, 8.052], [-1.539, 2.688, 9.854], [1.544, 2.726, 9.85], [-1.561, 8.13, 9.894], [-4.71, 2.728, 9.9], [3.18, 5.474, 9.925], [-0.003, 5.534, 9.932], [-3.187, 5.45, 9.933], [-6.294, 3.634, 10.407], [-1.529, 0.901, 10.444], [3.07, 3.643, 10.553], [-3.11, 3.598, 10.576], [0.013, 3.697, 10.593], [-1.617, 6.319, 10.624], [1.615, 6.365, 10.634], [-1.567, 4.216, 11.969], [1.552, 4.64, 12.041], [-4.436, 5.375, 12.289], [1.154, 1.318, 12.311], [-1.44, 1.226, 12.337], [-3.959, 2.231, 12.513], [-2.16, 6.907, 12.657], [-3.047, 4.69, 14.196], [0.066, 7.375, 14.244], [-1.536, 2.795, 14.237], [-0.687, 5.108, 14.29], [3.921, 6.005, 14.389], [3.171, 3.746, 14.368], [-5.346, 4.161, 14.374], [-0.037, 0.918, 14.429], [1.599, 5.606, 14.476], [-3.862, 2.38, 15.799], [-2.302, 6.867, 15.817], [0.829, 3.238, 15.642], [2.956, 5.058, 16.413], [-1.787, 4.156, 16.3], [-6.484, 3.26, 16.358], [-4.41, 5.075, 16.886], [-1.246, 1.438, 16.894], [0.324, 5.965, 16.894], [1.895, 4.153, 18.41], [-2.818, 3.248, 18.382], [-1.248, 7.784, 18.399], [2.686, 6.426, 18.42], [-2.037, 5.514, 18.376], [1.11, 1.886, 18.403], [4.257, 4.604, 18.44], [-0.462, 3.701, 18.352], [-5.179, 2.792, 18.391], [-4.388, 5.053, 19.909], [-1.242, 1.433, 19.904], [0.31, 5.969, 19.912], [-3.884, 2.353, 20.434], [-2.288, 6.859, 20.454], [0.824, 3.265, 20.418], [2.939, 5.061, 20.968], [-1.777, 4.154, 20.974], [-6.49, 3.239, 20.956]]}, "structure_relaxed_in_r2scan": {"lattice_angstrom": [[6.291, 5.448, 0.0], [-7.864, 2.724, 0.0], [-2.26, -2.653, 35.258]], "species": ["Cu", "Cu", "Cu", "Cu", "Cu", "Cu", "Cu", "Cu", "Cu", "Mg", "Mg", "Mg", "Cu", "Cu", "Cu", "Mg", "Mg", "Mg", "N", "N", "N", "Ga", "N", "Ga", "N", "Ga", "Ga", "Ga", "N", "N", "N", "N", "Ga", "Ga", "Al", "Al", "Al", "Al", "Al", "Al", "Al", "N", "N", "N", "N", "N", "N", "N", "Ga", "Ga", "Ga", "Ga", "Ga", "Ga", "Ga", "N", "N", "N", "N", "N", "N", "N", "Al", "Al", "Al", "Al", "Al", "Al", "Al", "N", "N", "N", "N", "N", "N", "N", "Ga", "Ga", "Ga", "Ga", "Ga", "Ga", "Ga", "N", "N", "N", "N", "N", "N", "N", "Al", "Al", "Al", "Al", "Al", "Al", "Al", "N", "N", "N", "N", "N", "N", "N", "Ga", "Ga", "Ga", "Ga", "Ga", "Ga", "Ga", "N", "N", "N", "N", "N", "N", "N", "Al", "Al", "Al", "Al", "Al", "Al", "Al", "N", "N", "N", "N", "N", "N", "N", "Mg", "Mg", "Cu", "Mg", "Cu", "Mg", "Mg", "Cu", "Cu", "Cu", "Cu", "Cu", "Cu", "Cu", "Cu", "Cu", "Mg", "Mg", "Mg", "Cu", "Cu", "Cu", "Mg", "Mg", "Mg", "Cu", "Cu", "Cu", "Cu", "Cu", "Cu", "Cu", "Cu", "Cu", "Mg", "Mg", "Mg", "Cu", "Cu", "Cu", "Mg", "Mg", "Mg"], "cartesian_positions_angstrom": [[-0.254, 4.514, -12.803], [4.451, 5.382, -12.763], [-5.057, 3.596, -12.621], [0.471, 0.393, -12.724], [2.1, 4.975, -12.796], [1.268, 2.703, -12.775], [-1.856, 6.296, -12.677], [-2.705, 4.048, -12.724], [-3.471, 1.799, -12.707], [3.59, 3.048, -11.145], [0.493, 6.879, -11.072], [-1.375, 2.335, -11.157], [1.274, 4.238, -10.721], [5.794, 4.625, -10.47], [-3.896, 3.231, -10.431], [3.186, 5.822, -10.256], [-1.584, 4.851, -10.309], [0.883, 1.571, -10.198], [-1.182, 0.836, -9.816], [-0.167, 3.446, -9.861], [3.177, 5.454, -7.353], [-0.031, 3.628, -7.958], [1.585, 2.744, -7.295], [-1.483, 0.949, -7.932], [-3.146, 5.453, -7.323], [3.155, 3.625, -8.084], [-3.158, 3.618, -8.084], [1.571, 6.38, -7.995], [-4.651, 2.694, -7.196], [-1.593, 2.744, -7.254], [0.035, -0.008, -7.205], [0.004, 5.464, -7.32], [-6.213, 3.595, -7.67], [-1.583, 6.414, -8.042], [-4.678, 2.712, -5.326], [-3.139, 5.448, -5.421], [-1.576, 2.735, -5.385], [0.003, 5.456, -5.411], [0.001, -0.01, -5.334], [1.585, 2.748, -5.376], [3.156, 5.446, -5.425], [-6.274, 3.64, -4.81], [3.159, 3.64, -4.82], [-3.132, 3.647, -4.788], [-1.568, 6.347, -4.804], [-1.574, 0.91, -4.807], [0.007, 3.64, -4.814], [1.584, 6.34, -4.808], [-6.291, 3.632, -2.846], [3.145, 3.632, -2.846], [-3.145, 3.632, -2.846], [-1.573, 6.356, -2.846], [-1.573, 0.908, -2.846], [0.0, 3.632, -2.846], [1.573, 6.356, -2.846], [-4.718, 2.724, -2.178], [-3.145, 5.448, -2.178], [-1.573, 2.724, -2.178], [0.0, 5.448, -2.178], [0.0, 0.0, -2.178], [1.573, 2.724, -2.178], [3.145, 5.448, -2.178], [-4.718, 2.724, -0.286], [-3.145, 5.448, -0.286], [-1.573, 2.724, -0.286], [0.0, 5.448, -0.286], [0.0, 0.0, -0.286], [1.573, 2.724, -0.286], [3.145, 5.448, -0.286], [-6.291, 3.632, 0.286], [3.145, 3.632, 0.286], [-3.145, 3.632, 0.286], [-1.573, 6.356, 0.286], [-1.573, 0.908, 0.286], [0.0, 3.632, 0.286], [1.573, 6.356, 0.286], [-6.291, 3.632, 2.252], [3.145, 3.632, 2.252], [-3.145, 3.632, 2.252], [-1.573, 6.356, 2.252], [-1.573, 0.908, 2.252], [0.0, 3.632, 2.252], [1.573, 6.356, 2.252], [-4.718, 2.724, 2.919], [-3.145, 5.448, 2.919], [-1.573, 2.724, 2.919], [0.0, 5.448, 2.919], [0.0, 0.0, 2.919], [1.573, 2.724, 2.919], [3.145, 5.448, 2.919], [-4.72, 2.725, 4.81], [-3.148, 5.448, 4.806], [-1.575, 2.726, 4.81], [-0.001, 5.451, 4.804], [-0.001, -0.0, 4.811], [1.572, 2.723, 4.811], [3.144, 5.448, 4.807], [-6.292, 3.631, 5.392], [3.146, 3.634, 5.389], [-3.148, 3.635, 5.389], [-1.576, 6.351, 5.386], [-1.575, 0.908, 5.385], [-0.001, 3.64, 5.381], [1.572, 6.355, 5.39], [-0.0, 3.658, 7.331], [-1.586, 6.347, 7.341], [-1.573, 0.899, 7.342], [3.14, 3.638, 7.345], [1.577, 6.356, 7.347], [-3.149, 3.636, 7.346], [-6.294, 3.624, 7.357], [-1.561, 2.73, 7.979], [1.557, 2.736, 7.985], [-1.58, 8.151, 7.996], [-4.708, 2.717, 8.013], [3.143, 5.447, 8.029], [-3.162, 5.447, 8.032], [-0.004, 5.47, 8.034], [-1.55, 2.69, 9.844], [1.532, 2.722, 9.859], [-1.573, 8.133, 9.89], [-4.706, 2.724, 9.903], [3.172, 5.468, 9.929], [-0.014, 5.53, 9.925], [-3.191, 5.449, 9.928], [-6.297, 3.628, 10.374], [-1.538, 0.907, 10.426], [3.068, 3.635, 10.54], [-3.108, 3.602, 10.533], [-0.004, 3.701, 10.569], [-1.622, 6.327, 10.589], [1.609, 6.356, 10.616], [-1.607, 4.191, 11.976], [1.499, 4.62, 12.054], [-4.441, 5.437, 12.315], [1.245, 1.193, 12.319], [-1.408, 1.203, 12.336], [-3.956, 2.145, 12.554], [-2.091, 6.889, 12.672], [-3.044, 4.724, 14.216], [0.091, 7.397, 14.289], [-1.556, 2.81, 14.265], [-0.683, 5.11, 14.306], [3.936, 6.034, 14.406], [3.188, 3.768, 14.407], [-5.35, 4.198, 14.421], [-0.015, 0.944, 14.44], [1.606, 5.61, 14.473], [-3.868, 2.389, 15.845], [-2.299, 6.88, 15.855], [0.833, 3.254, 15.702], [2.95, 5.082, 16.44], [-1.782, 4.152, 16.348], [-6.49, 3.273, 16.415], [-4.402, 5.078, 16.93], [-1.242, 1.443, 16.936], [0.324, 5.973, 16.924], [1.9, 4.151, 18.445], [-2.82, 3.236, 18.43], [-1.249, 7.779, 18.447], [2.683, 6.422, 18.459], [-2.033, 5.51, 18.408], [1.119, 1.881, 18.463], [4.258, 4.595, 18.468], [-0.457, 3.699, 18.409], [-5.177, 2.785, 18.45], [-4.383, 5.039, 19.949], [-1.233, 1.422, 19.94], [0.312, 5.962, 19.948], [-3.876, 2.321, 20.501], [-2.277, 6.834, 20.499], [0.857, 3.264, 20.476], [2.944, 5.038, 21.048], [-1.778, 4.134, 21.034], [-6.476, 3.216, 21.017]]}}, {"contact_face": "(111)", "contact_strains_percent": [-2.3, -2.3], "area_angstrom2": 60.0, "formula": "Al32Cu37Ga28Mg24N63", "electron_barrier_eV": 2.91, "hole_barrier_eV": 1.27, "interface_energy_J_per_m2": 1.49, "rough_electron_barrier_at_the_opposite_face_eV": 1.37, "k_mesh": [4, 4, 1], "largest_force_eV_per_angstrom": 0.117, "relaxation_settled": true, "thickest_mixed_layer_angstrom": 0.6, "contact_atoms": 61, "contact_atoms_over_3.6_angstrom_from_the_semiconductors": 45, "structure_from_the_learned_potential": {"lattice_angstrom": [[6.291, 5.448, 0.0], [-7.864, 2.724, 0.0], [-5.753, -0.511, 37.356]], "species": ["Cu", "Cu", "Cu", "Cu", "Cu", "Cu", "Cu", "Cu", "Cu", "Mg", "Mg", "Mg", "Mg", "Cu", "Mg", "N", "N", "N", "N", "N", "Al", "Al", "Mg", "N", "N", "Al", "Al", "Al", "Ga", "Ga", "Ga", "N", "N", "N", "N", "N", "N", "N", "Ga", "Ga", "Ga", "Ga", "Al", "Al", "Al", "Al", "Al", "Al", "Al", "N", "N", "N", "N", "N", "N", "N", "Ga", "Ga", "Ga", "Ga", "Ga", "Ga", "Ga", "N", "N", "N", "N", "N", "N", "N", "Al", "Al", "Al", "Al", "Al", "Al", "Al", "N", "N", "N", "N", "N", "N", "N", "Ga", "Ga", "Ga", "Ga", "Ga", "Ga", "Ga", "N", "N", "N", "N", "N", "N", "N", "Al", "Al", "Al", "Al", "Al", "Al", "Al", "N", "N", "N", "N", "N", "N", "N", "Ga", "Ga", "Ga", "Ga", "Ga", "Ga", "Ga", "N", "N", "N", "N", "N", "N", "N", "Al", "Al", "Al", "Al", "Al", "Al", "Mg", "N", "N", "N", "N", "N", "N", "N", "Mg", "Mg", "Cu", "Cu", "Cu", "Mg", "Mg", "Mg", "Cu", "Cu", "Cu", "Cu", "Cu", "Cu", "Cu", "Cu", "Cu", "Mg", "Mg", "Mg", "Cu", "Cu", "Cu", "Mg", "Mg", "Mg", "Cu", "Cu", "Cu", "Cu", "Cu", "Cu", "Cu", "Cu", "Cu", "Mg", "Mg", "Mg", "Cu", "Cu", "Cu", "Mg", "Mg", "Mg"], "cartesian_positions_angstrom": [[-3.675, 5.113, -14.852], [1.84, 1.933, -14.708], [-0.473, 1.464, -14.929], [-4.473, 2.812, -14.698], [5.008, 4.62, -14.842], [-2.879, 1.007, -14.922], [1.036, 5.976, -14.808], [-1.33, 5.524, -14.835], [0.25, 3.71, -14.759], [2.652, 4.119, -13.366], [-2.223, 3.474, -13.318], [-6.733, 2.282, -13.293], [-1.462, 0.746, -12.655], [2.232, 6.644, -12.775], [0.002, 5.454, -10.65], [-3.061, 3.69, -9.886], [-6.33, 3.66, -9.892], [3.125, 3.617, -9.965], [-1.582, 0.883, -9.996], [1.624, 6.291, -9.863], [-3.132, 5.473, -10.1], [1.544, 2.701, -10.228], [-4.686, 2.7, -10.56], [-1.626, 6.422, -9.89], [-0.022, 3.546, -9.953], [3.088, 5.453, -10.477], [-1.593, 2.726, -10.455], [0.039, 0.003, -10.417], [1.568, 6.349, -7.968], [-1.535, 6.367, -7.914], [-0.024, 3.648, -7.958], [-3.141, 5.447, -7.316], [3.152, 5.463, -7.272], [1.556, 2.728, -7.3], [-1.567, 2.711, -7.289], [0.002, 0.006, -7.279], [-4.721, 2.712, -7.272], [0.004, 5.439, -7.275], [-1.57, 0.9, -7.939], [3.13, 3.657, -7.851], [-3.149, 3.597, -7.91], [-6.279, 3.619, -7.917], [-4.718, 2.72, -5.371], [-3.141, 5.446, -5.38], [-1.568, 2.72, -5.376], [0.004, 5.445, -5.373], [-0.0, 0.001, -5.37], [1.566, 2.724, -5.375], [3.147, 5.456, -5.365], [-6.292, 3.634, -4.822], [3.145, 3.63, -4.833], [-3.142, 3.632, -4.827], [-1.574, 6.354, -4.824], [-1.571, 0.908, -4.815], [-0.001, 3.63, -4.819], [1.572, 6.355, -4.814], [-6.291, 3.632, -2.846], [3.145, 3.632, -2.846], [-3.145, 3.632, -2.846], [-1.573, 6.356, -2.846], [-1.573, 0.908, -2.846], [0.0, 3.632, -2.846], [1.573, 6.356, -2.846], [-4.718, 2.724, -2.178], [-3.145, 5.448, -2.178], [-1.573, 2.724, -2.178], [0.0, 5.448, -2.178], [0.0, 0.0, -2.178], [1.573, 2.724, -2.178], [3.145, 5.448, -2.178], [-4.718, 2.724, -0.286], [-3.145, 5.448, -0.286], [-1.573, 2.724, -0.286], [0.0, 5.448, -0.286], [0.0, 0.0, -0.286], [1.573, 2.724, -0.286], [3.145, 5.448, -0.286], [-6.291, 3.632, 0.286], [3.145, 3.632, 0.286], [-3.145, 3.632, 0.286], [-1.573, 6.356, 0.286], [-1.573, 0.908, 0.286], [0.0, 3.632, 0.286], [1.573, 6.356, 0.286], [-6.291, 3.632, 2.252], [3.145, 3.632, 2.252], [-3.145, 3.632, 2.252], [-1.573, 6.356, 2.252], [-1.573, 0.908, 2.252], [0.0, 3.632, 2.252], [1.573, 6.356, 2.252], [-4.718, 2.724, 2.919], [-3.145, 5.448, 2.919], [-1.573, 2.724, 2.919], [0.0, 5.448, 2.919], [0.0, 0.0, 2.919], [1.573, 2.724, 2.919], [3.145, 5.448, 2.919], [-4.715, 2.727, 4.819], [-3.143, 5.446, 4.819], [-1.574, 2.725, 4.819], [-0.001, 5.447, 4.813], [0.001, 0.0, 4.818], [1.576, 2.723, 4.813], [3.146, 5.451, 4.813], [-6.286, 3.635, 5.378], [3.145, 3.636, 5.388], [-3.145, 3.632, 5.402], [-1.571, 6.351, 5.378], [-1.577, 0.91, 5.378], [0.005, 3.63, 5.388], [1.57, 6.353, 5.388], [0.009, 3.625, 7.347], [3.148, 3.644, 7.347], [1.562, 6.353, 7.348], [-1.578, 6.383, 7.347], [-1.547, 0.901, 7.347], [-6.31, 3.614, 7.347], [-3.145, 3.632, 7.382], [-0.0, 0.001, 7.988], [-3.151, 5.471, 8.009], [-1.551, 2.719, 8.01], [-4.734, 2.709, 8.01], [-0.014, 5.44, 8.02], [1.588, 2.718, 8.019], [3.145, 5.466, 8.019], [-0.084, 5.437, 9.892], [1.628, 2.657, 9.891], [3.181, 5.53, 9.892], [-1.568, 2.72, 9.9], [-3.141, 5.455, 9.899], [-4.722, 2.726, 9.901], [0.001, 0.002, 10.094], [-3.145, 3.634, 10.322], [0.082, 3.615, 10.54], [1.518, 6.296, 10.54], [3.123, 3.711, 10.541], [-1.602, 6.185, 10.658], [-6.126, 3.694, 10.657], [-1.707, 1.023, 10.659], [1.578, 4.542, 11.883], [-3.131, 3.637, 12.266], [-0.472, 2.978, 12.347], [1.257, 7.1, 12.346], [3.96, 3.546, 12.346], [-1.223, 5.962, 12.633], [-6.099, 4.129, 12.633], [-2.087, 0.818, 12.636], [-4.214, 2.722, 14.396], [-3.385, 5.023, 14.4], [-1.806, 3.151, 14.401], [0.556, 3.623, 14.397], [1.3, 5.89, 14.396], [-0.228, 1.383, 14.415], [2.894, 4.111, 14.396], [-0.247, 7.691, 14.421], [5.224, 4.553, 14.419], [-1.04, 5.433, 15.844], [-2.624, 0.918, 15.856], [-5.742, 4.546, 15.852], [1.588, 4.54, 16.425], [-7.858, 2.736, 16.424], [-3.14, 3.625, 16.415], [-3.659, 6.359, 16.952], [-5.234, 1.815, 16.95], [-0.512, 2.722, 16.953], [1.849, 3.179, 18.466], [-1.302, 6.814, 18.441], [-2.877, 2.27, 18.483], [0.274, 4.993, 18.445], [-1.304, 0.458, 18.477], [-4.446, 4.087, 18.462], [2.632, 5.449, 18.472], [-6.808, 3.637, 18.471], [-2.088, 4.54, 18.442], [-3.66, 6.365, 19.974], [-5.231, 1.826, 19.965], [-0.513, 2.737, 19.969], [-1.03, 5.453, 20.454], [-2.63, 0.892, 20.537], [-5.747, 4.545, 20.509], [1.597, 4.555, 21.028], [-7.857, 2.745, 21.024], [-3.141, 3.644, 21.007]]}, "structure_relaxed_in_r2scan": {"lattice_angstrom": [[6.291, 5.448, 0.0], [-7.864, 2.724, 0.0], [-5.798, -0.447, 37.503]], "species": ["Cu", "Cu", "Cu", "Cu", "Cu", "Cu", "Cu", "Cu", "Cu", "Mg", "Mg", "Mg", "Mg", "Cu", "Mg", "N", "N", "N", "N", "N", "Al", "Al", "Mg", "N", "N", "Al", "Al", "Al", "Ga", "Ga", "Ga", "N", "N", "N", "N", "N", "N", "N", "Ga", "Ga", "Ga", "Ga", "Al", "Al", "Al", "Al", "Al", "Al", "Al", "N", "N", "N", "N", "N", "N", "N", "Ga", "Ga", "Ga", "Ga", "Ga", "Ga", "Ga", "N", "N", "N", "N", "N", "N", "N", "Al", "Al", "Al", "Al", "Al", "Al", "Al", "N", "N", "N", "N", "N", "N", "N", "Ga", "Ga", "Ga", "Ga", "Ga", "Ga", "Ga", "N", "N", "N", "N", "N", "N", "N", "Al", "Al", "Al", "Al", "Al", "Al", "Al", "N", "N", "N", "N", "N", "N", "N", "Ga", "Ga", "Ga", "Ga", "Ga", "Ga", "Ga", "N", "N", "N", "N", "N", "N", "N", "Al", "Al", "Al", "Al", "Al", "Al", "Mg", "N", "N", "N", "N", "N", "N", "N", "Mg", "Mg", "Cu", "Cu", "Cu", "Mg", "Mg", "Mg", "Cu", "Cu", "Cu", "Cu", "Cu", "Cu", "Cu", "Cu", "Cu", "Mg", "Mg", "Mg", "Cu", "Cu", "Cu", "Mg", "Mg", "Mg", "Cu", "Cu", "Cu", "Cu", "Cu", "Cu", "Cu", "Cu", "Cu", "Mg", "Mg", "Mg", "Cu", "Cu", "Cu", "Mg", "Mg", "Mg"], "cartesian_positions_angstrom": [[-3.642, 5.09, -14.926], [1.864, 1.903, -14.918], [-0.449, 1.435, -15.052], [-4.428, 2.777, -14.856], [5.046, 4.59, -14.95], [-2.844, 0.968, -15.064], [1.076, 5.956, -14.892], [-1.295, 5.501, -14.929], [0.28, 3.675, -14.867], [2.654, 4.11, -13.462], [-2.204, 3.442, -13.402], [-6.664, 2.304, -13.364], [-1.427, 0.714, -12.767], [2.308, 6.688, -12.867], [0.002, 5.464, -10.604], [-3.063, 3.7, -9.878], [-6.332, 3.656, -9.877], [3.126, 3.628, -9.939], [-1.583, 0.883, -9.928], [1.64, 6.289, -9.852], [-3.135, 5.475, -10.167], [1.54, 2.706, -10.163], [-4.684, 2.696, -10.601], [-1.642, 6.436, -9.889], [-0.042, 3.539, -9.95], [3.103, 5.476, -10.523], [-1.618, 2.7, -10.477], [0.032, 0.018, -10.462], [1.576, 6.35, -7.972], [-1.551, 6.374, -7.929], [-0.042, 3.65, -7.963], [-3.147, 5.452, -7.291], [3.154, 5.459, -7.254], [1.557, 2.736, -7.308], [-1.578, 2.714, -7.276], [-0.001, 0.007, -7.262], [-4.719, 2.716, -7.263], [-0.004, 5.445, -7.275], [-1.571, 0.9, -7.946], [3.14, 3.666, -7.876], [-3.155, 3.61, -7.926], [-6.283, 3.608, -7.924], [-4.719, 2.722, -5.374], [-3.145, 5.448, -5.38], [-1.573, 2.722, -5.378], [-0.001, 5.447, -5.381], [-0.003, 0.002, -5.371], [1.565, 2.727, -5.388], [3.145, 5.455, -5.366], [-6.292, 3.637, -4.814], [3.142, 3.63, -4.818], [-3.145, 3.634, -4.814], [-1.574, 6.356, -4.812], [-1.573, 0.91, -4.804], [-0.002, 3.632, -4.814], [1.569, 6.356, -4.806], [-6.291, 3.632, -2.846], [3.145, 3.632, -2.846], [-3.145, 3.632, -2.846], [-1.573, 6.356, -2.846], [-1.573, 0.908, -2.846], [0.0, 3.632, -2.846], [1.573, 6.356, -2.846], [-4.718, 2.724, -2.178], [-3.145, 5.448, -2.178], [-1.573, 2.724, -2.178], [0.0, 5.448, -2.178], [0.0, 0.0, -2.178], [1.573, 2.724, -2.178], [3.145, 5.448, -2.178], [-4.718, 2.724, -0.286], [-3.145, 5.448, -0.286], [-1.573, 2.724, -0.286], [0.0, 5.448, -0.286], [0.0, 0.0, -0.286], [1.573, 2.724, -0.286], [3.145, 5.448, -0.286], [-6.291, 3.632, 0.286], [3.145, 3.632, 0.286], [-3.145, 3.632, 0.286], [-1.573, 6.356, 0.286], [-1.573, 0.908, 0.286], [0.0, 3.632, 0.286], [1.573, 6.356, 0.286], [-6.291, 3.632, 2.252], [3.145, 3.632, 2.252], [-3.145, 3.632, 2.252], [-1.573, 6.356, 2.252], [-1.573, 0.908, 2.252], [0.0, 3.632, 2.252], [1.573, 6.356, 2.252], [-4.718, 2.724, 2.919], [-3.145, 5.448, 2.919], [-1.573, 2.724, 2.919], [0.0, 5.448, 2.919], [0.0, 0.0, 2.919], [1.573, 2.724, 2.919], [3.145, 5.448, 2.919], [-4.716, 2.725, 4.823], [-3.144, 5.444, 4.822], [-1.575, 2.723, 4.823], [-0.002, 5.445, 4.816], [0.001, -0.001, 4.823], [1.576, 2.721, 4.816], [3.146, 5.45, 4.816], [-6.286, 3.634, 5.373], [3.145, 3.635, 5.381], [-3.145, 3.631, 5.396], [-1.571, 6.349, 5.372], [-1.577, 0.908, 5.373], [0.005, 3.63, 5.381], [1.57, 6.351, 5.382], [0.011, 3.622, 7.345], [3.149, 3.642, 7.344], [1.561, 6.349, 7.346], [-1.577, 6.379, 7.347], [-1.546, 0.898, 7.348], [-6.309, 3.612, 7.348], [-3.144, 3.629, 7.381], [0.001, -0.004, 7.979], [-3.15, 5.466, 7.998], [-1.549, 2.716, 7.998], [-4.732, 2.704, 7.998], [-0.013, 5.435, 8.011], [1.589, 2.716, 8.006], [3.144, 5.461, 8.007], [-0.083, 5.431, 9.892], [1.627, 2.653, 9.886], [3.179, 5.523, 9.886], [-1.568, 2.713, 9.892], [-3.14, 5.446, 9.892], [-4.723, 2.722, 9.893], [0.002, -0.005, 10.092], [-3.143, 3.627, 10.305], [0.081, 3.609, 10.534], [1.519, 6.294, 10.532], [3.127, 3.703, 10.531], [-1.603, 6.176, 10.65], [-6.125, 3.691, 10.636], [-1.707, 1.016, 10.638], [1.584, 4.532, 11.884], [-3.135, 3.62, 12.256], [-0.469, 2.992, 12.339], [1.258, 7.079, 12.335], [3.958, 3.546, 12.33], [-1.23, 5.957, 12.643], [-6.105, 4.104, 12.632], [-2.063, 0.804, 12.631], [-4.217, 2.7, 14.395], [-3.395, 5.006, 14.402], [-1.803, 3.144, 14.407], [0.563, 3.595, 14.404], [1.294, 5.874, 14.396], [-0.221, 1.373, 14.43], [2.896, 4.099, 14.38], [-0.246, 7.665, 14.441], [5.217, 4.542, 14.443], [-1.04, 5.424, 15.857], [-2.625, 0.92, 15.862], [-5.738, 4.538, 15.868], [1.608, 4.534, 16.435], [-7.856, 2.738, 16.446], [-3.142, 3.614, 16.435], [-3.656, 6.356, 16.978], [-5.23, 1.822, 16.98], [-0.512, 2.725, 16.974], [1.85, 3.188, 18.496], [-1.296, 6.825, 18.464], [-2.872, 2.278, 18.511], [0.281, 5.006, 18.447], [-1.297, 0.47, 18.493], [-4.444, 4.097, 18.494], [2.636, 5.459, 18.496], [-6.802, 3.65, 18.502], [-2.086, 4.55, 18.458], [-3.664, 6.389, 19.999], [-5.232, 1.848, 19.986], [-0.513, 2.756, 19.993], [-1.022, 5.464, 20.467], [-2.611, 0.916, 20.563], [-5.744, 4.578, 20.562], [1.595, 4.576, 21.085], [-7.855, 2.785, 21.079], [-3.147, 3.67, 21.05]]}}], "notes_on_the_results": {"notes": ["in cell 2 one or more of the contact's atoms have at least four N neighbours, as in their nitride, which the mixed layer's thickness can miss; the barrier is that of this reacted interface", "the search could add or remove atoms at the chemical potentials given, as if from a reservoir, and the interface energy includes what that gained; had the two crystals been their only source, with pure elements left over or the alloy's proportions shifted, the same cells would give 1.73 J/m², or less if those elements reacted in turn"]}, "run_times": ["structure search with the learned potential PET-MAD, 2 runs (175 to 184 atoms): 980 to 1,120 s each on 16 vCPUs (AMD EPYC).", "r²SCAN relaxation in our DFT code, 2 runs (175 to 184 atoms): 329 to 484 s each on 16 vCPUs (AMD EPYC, Intel Xeon).", "r²SCAN single point in our DFT code (175 atoms): 1,047 s on 16 vCPUs (AMD EPYC).", "r²SCAN single point in our DFT code (184 atoms): 350 s on 16 vCPUs (AMD EPYC)."]}